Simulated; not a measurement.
{"property": "formation energy and charge levels of a defect in a 2D semiconductor or insulator", "host": "monolayer MoS₂ (2H)", "formula": "MoS2", "defect": "an interstitial of H inside the layer", "symbol": "H_i", "series": ["Interstitials in monolayer MoS₂, with what is put in changing", "Monolayers with H as an interstitial, with the host changing", "H_i in monolayer MoS₂, with the biaxial strain changing"], "method": "Plane-wave PAW DFT in our DFT code, on a free-standing monolayer that repeats only in its plane, with no symmetry and no vibrations. r²SCAN+rVV10 made 63 rough relaxations in a cell of 48 sites at one k-point, from different sites, remade bonds, random moves and net spins, and from the lowest neutral shapes among 120 relaxations in the learned potential PET-MAD and in another. r²SCAN+rVV10 relaxed the lowest few at each charge in the main cell of 108 sites at Γ, and HSE06, which has no dispersion here, relaxed the lowest few of those, and each charge's shape at the next. r²SCAN+rVV10 also tried HSE06's lowest. rev-vdW-DF2 relaxed only r²SCAN+rVV10's lowest, or failing that HSE06's. Each of these three functionals has its own lattice, which is held. Forces were brought under 0.025 eV/Å. The charges from −2 to +2 were tried. The screened hybrid is a single point on HSE06's structure. It is r²SCAN with a share of exact exchange that follows the sheet's calculated screening, from 6% at short range to 100% at long range. Spin–orbit coupling is only in the values that name it, which are single points with any moment along the normal. Each listed charge's lowest state in the main cell was tested by our DFT code's search for lower electronic states. A charged cell is corrected to a lone defect by our own form of the dielectric-slab correction (after Komsa and others, Phys. Rev. X 4, 031044), with r²SCAN+rVV10's static polarisabilities and the far atoms' potentials.", "lab_check_and_known_error": "This kind missed its lab check for levels, sites and ionisation energies, and passed it for the type of doping. The levels were measured by tunnelling in Mo and W dichalcogenides on substrates, while these sheets are free, and are themselves uncertain by 0.1 to 0.35 eV. With spin–orbit shifts added, HSE06's one-electron levels missed 21 measured depths by 0.30 eV on average (14% of the gap, against a mark of 10%), mostly by being shallower, and ordered 87% of clearly different pairs rightly. Its charge transition levels missed 12 by 0.29 eV (15%), the screened hybrid's by 0.27 (14%), and both ordered only 55% rightly. HSE06 had the measured type of doping in 24 of 26 cases, and the site, shape or spin in 10 of 14, some of them measured on thicker crystals, and two hosts' ionisation energies missed by 3% on average. Before doubtful measurements were set aside those were 25 of 29, 10 of 15 and, for three hosts, 6%. No formation energy was checked against a measurement. In r²SCAN+rVV10, and mostly in Mo and W dichalcogenides, a cell about twice as large moved formation energies and levels by 0.02 eV on average (under 1% of the mean energy or gap), though a shallow carrier's can move by 0.2. In that functional VASP repeated 49 formation energies to 0.02 eV on average (0.7% of their mean size), and 99 levels to under 0.01 eV (0.3% of the gap). In 59 cases from across this kind, a search with three times the starts found an HSE06 state that was over 0.1 eV lower (4% of a typical gap) at 10 of 195 charges, by up to 0.85 eV, though at none in a Mo or W dichalcogenide.", "definitions": "A defect counts as named while its guests stay near their sites and no other atom leaves its own by most of a bond. Other defects of the same atoms, such as swaps, weren't searched in full. Charge transition levels are thermodynamic, between the lowest shapes and spins found at each charge, and include the weakly screened energy of charging a sheet in vacuum. Of the band gaps, only the screened hybrid's and G₀W₀'s have that energy too, so a level just beyond another method's edge (a negative depth) can be inside a free sheet's gap. The screened hybrid's depths can be a few tenths of an eV too large, as its gap is mostly wider than G₀W₀'s and lacks spin–orbit coupling. A substrate or a dielectric would narrow the gap, and make donors and acceptors shallower. A carrier spreads over the cell if its mean weight on the outer half of the atoms is over 60% of that on all. A charge that is only such a carrier isn't counted, and a method that doesn't hold a charge has no value for its levels. A defect that is positive at mid-gap acts as a donor, and one that is negative as an acceptor, while a neutral one may still be a deep trap. There two charges are given where a level lies within 0.1 eV, and a neutral defect's spread carrier counts as given up. The screening length is 2π times the in-plane polarisability. One-electron levels are Kohn–Sham eigenvalues above that method's valence band, aligned by the far atoms with no charge correction. They're among the ten bands on either side of the last filled one, less those that spread over the cell. Without spin or spin–orbit coupling each holds two electrons. HSE06's solid reservoirs have r²SCAN+rVV10's cells, which are scaled to its own minimum unless they hold layers, chains or molecules. In a limit that is rich in one of the host's elements, the monolayer sets the other's, and no further compound is considered. A method in which the monolayer is unstable against its elements has no such limits. Heights count from the bent sheet, and nearest atoms are in Å from the defect's middle, with z along the normal. Moments are Hirshfeld's. A small v is a vacancy.", "notes": ["In HSE06 and r²SCAN+rVV10 neutral H_i is metastable, since the same atoms are lower as another defect, which is described at the end. No barrier between them was calculated, and no other neutral value is of that form.", "At the charge +2, r²SCAN+rVV10 didn't hold a further hole at the defect.", "At the charge -2, HSE06 didn't hold a further electron at the defect.", "In the screened hybrid the charge -1 is stable over less than 0.15 eV, which is within the method's error."], "host_values": {"lattice_constants_Å": {"HSE06": [3.15], "r²SCAN+rVV10": [3.172], "rev-vdW-DF2": [3.17]}, "bonds_in_HSE06_Å": {"Mo–S": [2.39]}, "band_gap_eV": {"HSE06": 2.22, "screened hybrid": 2.75, "r²SCAN+rVV10": 1.77, "rev-vdW-DF2": 1.73, "r²SCAN+rVV10 with spin–orbit coupling": 1.73, "G₀W₀ from r²SCAN, on HSE06's structure": 2.49}, "valence_band_from_the_vacuum_eV": {"HSE06": -6.38, "screened hybrid": -6.66, "r²SCAN+rVV10": -6.16, "rev-vdW-DF2": -6.16, "r²SCAN+rVV10 with spin–orbit coupling": -6.12}, "static_screening_length_in_r²SCAN+rVV10_Å": 42.2, "formation_energy_eV_per_formula_unit": {"HSE06": -2.92, "r²SCAN+rVV10": -2.78, "rev-vdW-DF2": -2.68}}, "formation_energy_when_neutral_eV": {"caution": "Some of these results are doubtful; see the notes after them.", "from H₂ gas": {"HSE06": 1.85, "r²SCAN+rVV10": 1.76, "rev-vdW-DF2": 1.76}, "notes_on_the_results": {"caution": ["At the charge 0 the same atoms were 0.2 eV lower as another defect, in HSE06, which isn't counted."]}}, "energy_released_as_the_free_neutral_atom_joins_the_sheet_eV": {"HSE06": 0.41, "r²SCAN+rVV10": 0.58, "rev-vdW-DF2": 0.67}, "charge_with_the_Fermi_level_at_mid_gap": {"HSE06": "+1", "screened hybrid": "+1", "r²SCAN+rVV10": "+1", "rev-vdW-DF2": "+1"}, "charges_stable_within_the_gap": {"HSE06": [1, 0], "screened hybrid": [1, 0, -1]}, "charge_transition_levels": [{"transition": "(+1/0)", "caution": "Some of these results are doubtful; see the notes after them.", "from_the_vacuum_eV": {"HSE06": -4.9, "screened hybrid": -4.88, "r²SCAN+rVV10": -4.94, "rev-vdW-DF2": -4.97, "r²SCAN+rVV10 with spin–orbit coupling": -4.94}, "above_the_valence_band_eV": {"HSE06": 1.48, "screened hybrid": 1.78, "r²SCAN+rVV10": 1.22, "rev-vdW-DF2": 1.19, "r²SCAN+rVV10 with spin–orbit coupling": 1.18}, "below_the_conduction_band_eV": {"HSE06": 0.74, "screened hybrid": 0.98, "r²SCAN+rVV10": 0.55, "rev-vdW-DF2": 0.53, "r²SCAN+rVV10 with spin–orbit coupling": 0.55}, "notes_on_the_results": {"caution": ["At the charge 0 the same atoms were 0.2 eV lower as another defect, in HSE06, which isn't counted."]}}, {"transition": "(0/-1)", "caution": "Some of these results are doubtful; see the notes after them.", "from_the_vacuum_eV": {"HSE06": -4.01, "screened hybrid": -4.02, "r²SCAN+rVV10": -4.15, "rev-vdW-DF2": -4.17, "r²SCAN+rVV10 with spin–orbit coupling": -4.15}, "above_the_valence_band_eV": {"HSE06": 2.36, "screened hybrid": 2.64, "r²SCAN+rVV10": 2.01, "rev-vdW-DF2": 1.99, "r²SCAN+rVV10 with spin–orbit coupling": 1.97}, "below_the_conduction_band_eV": {"HSE06": -0.14, "screened hybrid": 0.11, "r²SCAN+rVV10": -0.24, "rev-vdW-DF2": -0.26, "r²SCAN+rVV10 with spin–orbit coupling": -0.24}, "notes_on_the_results": {"caution": ["The defect overlaps its images, so this value depends on the cell's size. In r²SCAN+rVV10 it moves by +0.14 eV from Γ to the zone's boundary. At the charge 0 the same atoms were 0.2 eV lower as another defect, in HSE06, which isn't counted."]}}], "agreement_of_the_methods": "HSE06, r²SCAN+rVV10 and rev-vdW-DF2 agree on the sign of the formation energy from the elements, and span 0.09 eV, or 5% of the largest. HSE06, screened hybrid, r²SCAN+rVV10 and rev-vdW-DF2 agree on its charge at mid-gap. From the vacuum, the 4 functionals' (+1/0) levels span 0.09 eV, or 4% of HSE06's gap. From the vacuum, the 4 functionals' (0/-1) levels span 0.16 eV, or 7% of HSE06's gap.", "states": [{"charge": 1, "method": "HSE06", "net_spin_μB": 0, "structure": "One H lies in the sheet's middle plane, in a hollow, with 3 Mo at 1.84 Å.", "Bader_charges_e": ["H -0.31"], "one_electron_levels_in_the_gap_eV": {"HSE06": [], "r²SCAN+rVV10 with spin–orbit coupling": ["1.58 (×2): empty"]}, "charge_correction_eV": 0.76, "nearest_atoms": ["H 0.00 0.00 0.01", "Mo 0.00 1.84 0.00", "Mo -1.59 -0.92 0.00", "Mo 1.59 -0.92 0.00", "S 1.61 0.93 1.56", "S -1.61 0.93 1.56", "S 0.00 -1.86 1.56", "S -1.61 0.93 -1.56", "S 1.61 0.93 -1.56", "S 0.00 -1.86 -1.56", "Mo 3.17 1.83 0.00", "Mo -3.17 1.83 0.00", "Mo 0.00 -3.66 0.00"]}, {"charge": 0, "method": "HSE06", "net_spin_μB": 1, "structure": "One H lies in the sheet's middle plane, in a hollow, with 3 Mo at 1.81 (×2) and 2.05 Å.", "largest_moments_μB": ["Mo 0.67", "Mo 0.09", "Mo 0.08"], "Bader_charges_e": ["H -0.25"], "one_electron_levels_in_the_gap_eV": {"HSE06": ["1.21: up, filled, 61% on Mo, 32% on S, 8% on H"], "r²SCAN+rVV10 with spin–orbit coupling": ["1.43: filled"]}, "nearest_atoms": ["H 0.00 0.00 0.00", "Mo -1.57 -0.91 0.00", "Mo 1.57 -0.91 0.00", "Mo 0.00 2.05 0.00", "S -1.57 0.98 -1.54", "S -1.57 0.98 1.55", "S 1.57 0.98 -1.54", "S 1.57 0.98 1.55", "S 0.00 -1.83 -1.57", "S 0.00 -1.83 1.57", "Mo 0.00 -3.62 0.00", "Mo -3.14 1.90 0.00", "Mo 3.15 1.90 0.00"]}, {"charge": -1, "method": "HSE06", "net_spin_μB": 2, "structure": "One H lies in the sheet's middle plane, in a hollow, with 3 Mo at 1.78 and 2.02 (×2) Å.", "largest_moments_μB": ["Mo 0.62", "Mo 0.62", "Mo 0.38", "Mo 0.09"], "Bader_charges_e": ["H -0.18"], "one_electron_levels_in_the_gap_eV": {"HSE06": ["1.45: up, filled, 63% on Mo, 30% on S, 6% on H", "1.49: up, filled, 62% on Mo, 29% on S, 8% on H", "0.02: down, filled, 57% on Mo, 42% on S"], "r²SCAN+rVV10 with spin–orbit coupling": ["1.52: filled", "1.55: filled"]}, "charge_correction_eV": 0.76, "nearest_atoms": ["H 0.00 0.00 0.00", "Mo -1.54 -0.89 0.00", "Mo 0.11 2.02 0.00", "Mo 1.81 -0.92 0.00", "S -1.48 0.99 -1.55", "S -1.48 0.99 1.55", "S 0.12 -1.78 1.55", "S 0.12 -1.78 -1.55", "S 1.69 0.97 1.54", "S 1.69 0.97 -1.54", "Mo -3.05 1.90 0.00", "Mo 0.12 -3.59 0.00"]}], "the_same_neutral_atoms_as_another_defect": {"lower_by_eV": {"HSE06": 0.25, "r²SCAN+rVV10": 0.19}, "method": "HSE06", "net_spin_μB": 1, "structure": "One H lies 1.11 Å beyond the sheet's outer plane of atoms, leaning from its nearest atom, with 1 S at 1.38 Å."}, "run_times": ["r²SCAN+rVV10 single point in our DFT code (48 atoms): 16 s on 4 vCPUs (AMD EPYC).", "r²SCAN+rVV10 rough relaxations of the search, up to eight in turn, in our DFT code, 15 runs (49 atoms): 18 to 1,249 s each on 4 vCPUs (AMD EPYC, Intel Xeon).", "relaxations with a learned potential, and not DFT (49 atoms): 10 s on one shared H100.", "relaxations with the learned potential PET-MAD, and not DFT (49 atoms): 95 s on 16 vCPUs (Intel Xeon).", "r²SCAN+rVV10 single point in our DFT code, 5 runs (108 to 109 atoms): 28 to 55 s each on 16 vCPUs (AMD EPYC).", "r²SCAN+rVV10 relaxation in our DFT code, 8 runs (109 atoms): 42 to 484 s each on 16 vCPUs (AMD EPYC, Intel Xeon).", "HSE06 single point in our DFT code (108 atoms): 13 s on one H200.", "HSE06 relaxation in our DFT code, 6 runs (109 atoms): 12 to 34 s each on one H200.", "HSE06 relaxation in our DFT code, 2 runs (109 atoms): 24 to 31 s each on one H100.", "HSE06 relaxation in our DFT code (109 atoms): 720 s on 16 vCPUs (AMD EPYC).", "r²SCAN+rVV10 search for a lower electronic state in our DFT code, 5 runs (109 atoms): 148 to 2,231 s each on 16 vCPUs (AMD EPYC, Intel Xeon 6975P-C).", "HSE06 search for a lower electronic state in our DFT code, 4 runs (109 atoms): 35 to 44 s each on one H200.", "screened hybrid single point in our DFT code (108 atoms): 24 s on one H200.", "screened hybrid single point with a search for a lower electronic state in our DFT code, 3 runs (109 atoms): 45 to 107 s each on one H200.", "rev-vdW-DF2 single point in our DFT code (108 atoms): 30 s on 16 vCPUs (AMD EPYC).", "rev-vdW-DF2 relaxation with a search for a lower electronic state in our DFT code, 3 runs (109 atoms): 54 to 224 s each on 16 vCPUs (AMD EPYC).", "r²SCAN+rVV10 spin–orbit single point in our DFT code (108 atoms): 11 s on one H200.", "r²SCAN+rVV10 spin–orbit single point with a search for a lower electronic state in our DFT code, 3 runs (109 atoms): 16 to 33 s each on one H200."]}